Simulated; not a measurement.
{"material": "amorphous SiO₂/largely crystalline HfO₂ with an oxide layer of 50% Dy and 50% V", "family": "dipole layers between amorphous silica and largely crystalline hafnia", "design": {"dopant": "Dy", "codopant": "V", "share": 50}, "added_cations_1e14_per_cm2": {"Dy": 3.63, "V": 3.63}, "method": "Learned potentials made this structure. NEP89 quenched the two films, and PET-MAD relaxed them, and then, with every mass set to 25 u, melted the middle of the stack at 5000 K, held it at 3200 K for 4.5 ps, cooled it to 1400 K in 9 ps and then to 100 K, and relaxed it. r²SCAN in our DFT code at 500 eV (PAW, Γ point, dipole correction) then relaxed it for up to 12 steps, towards 0.12 eV/Å. Atoms tagged 0 stayed where the potentials put them, and those tagged 2 moved as one body. The undoped stacks' and crystalline oxides' values were calculated beforehand in our DFT code, with the same PAW files. A threshold shift is the vacuum step of a blank, which is the same stack with a layer of HfO₂, less this stack's. The learned potential is poor for open 4f shells, so it melted Y in place of Dy, and only the DFT relaxation tells the two apart. There Dy is trivalent, with its 4f electrons held in the core, so their levels are left out of the gap.", "check_against_measurements": "This method missed its check: for six elements, differences between mean shifts were 0.32 V off, where 0.25 was allowed and predicting no change gives 0.44. That supports a large change's direction, and not its size. The other quantities are unchecked. Measured with Dy alone, in other stacks: about −0.25 V from a 1 nm cap, of which an unknown share reached the interface (Van Elshocht et al., Journal of Vacuum Science and Technology B 27, 209, 2009). No measured shift was compared for V.", "limits": "There is no silicon channel, gate metal or fixed charge, and the layer was put at the interface by hand. The potentials have no explicit long-range electrostatics. PET-MAD's energies favour large dipoles more than r²SCAN's do, so it probably exaggerates differences between layers. The slab's free faces can set its gap. The melt's height is fixed by an assumed volume for each oxide, which the added thickness mostly repeats.", "note": "This is one small glass. Its step scatters from glass to glass by 0.6 to 1.2 V, depending on the layer, so only the mean of many is a prediction. A state's shares are as our DFT code divides it among the atoms, and another division would give other shares.", "caution": "Some of these results are doubtful; see the notes after them.", "zero_of_the_shifts": "The blank only adds HfO₂ to HfO₂, which should shift nothing, yet its vacuum step lies 0.26 ± 0.05 V from that of the stack with no layer, for an unknown cause. So the zero of these shifts is unsure by about that much, and those from the blank were mostly more negative than the measured ones.", "threshold_shift_of_all_cells_V": {"mean": -0.297, "standard_error": 0.083, "cells": 126, "mean_from_the_stack_with_no_layer": -0.037}, "r2SCAN": {"vacuum_step_hafnia_less_silica_eV": -1.144, "slab_gap_eV": 2.035, "highest_filled_state_shares": {"O": 0.96, "Si": 0.0, "Hf": 0.04, "Dy": 0.0, "V": 0.0}, "lowest_empty_state_shares": {"O": 0.27, "Si": 0.0, "Hf": 0.04, "Dy": 0.01, "V": 0.68}, "threshold_shift_V": -0.151, "largest_force_left_eV_per_angstrom": 0.098, "dopants": {"Dy": {"effective_coordination_number": 5.58, "oxygen_bond_angstrom": 2.26, "share_of_its_oxygens_on_Si": 0.2, "share_of_its_oxygens_on_Hf": 0.5}, "V": {"effective_coordination_number": 3.86, "oxygen_bond_angstrom": 1.704, "share_of_its_oxygens_on_Si": 0.12, "share_of_its_oxygens_on_Hf": 0.44}}, "Si_O_Si_bridges": 45, "oxygens_on_one_Si": 6, "O_O_bonds": 0}, "structure_from_the_learned_potentials": {"cell_angstrom": [10.5, 10.5, 30.0], "elements": "O O Si O O O O Si O O O Si O O O Si O Si Si O O O O O O O Si O Si Si O O O Si O O Si O Si O Si O O O O Si O O Si O Si O O O O Si O O Si O O Si Si O O Si Si O Si Si O O O O Hf O O O O O O O O O Hf Hf O Hf Hf O O Hf O Hf O O O Hf O Hf Hf O O O O O O Hf Hf O O O Hf Hf O O Hf O Hf O O Hf O O O Hf O O O O Hf Hf O Hf O O O Hf O O O O Hf Hf O Dy O V Dy O O O O O Dy Dy O V O V O O O O O V O O", "tags": "100010011000011001001011001001101010111110011001111100111000010011110011221211122212221211122112112121212221221112121211222212211112221121112121111111111111111111111111", "positions_angstrom": [[6.413, 9.164, 10.103], [10.329, 9.98, 5.685], [3.38, 1.358, 6.388], [6.757, 5.049, 8.582], [0.717, 9.334, 10.191], [6.169, 8.656, 5.885], [4.841, 9.188, 8.067], [3.713, 8.764, 12.176], [3.208, 4.469, 12.086], [3.032, 5.545, 5.46], [8.821, 7.913, 5.761], [7.364, 7.682, 6.428], [7.902, 3.769, 6.613], [8.33, 7.567, 10.546], [3.029, 2.262, 10.588], [0.332, 0.782, 6.504], [10.494, 8.426, 7.793], [4.115, 2.098, 9.409], [10.331, 9.633, 8.883], [9.469, 2.91, 8.609], [9.348, 4.175, 11.065], [4.723, 3.605, 9.209], [5.004, 5.79, 10.613], [5.124, 0.868, 9.77], [10.488, 4.592, 6.905], [1.016, 7.548, 5.494], [10.232, 3.444, 9.929], [3.54, 8.05, 6.122], [9.413, 3.357, 7.049], [4.302, 5.676, 12.096], [7.488, 3.798, 13.353], [0.295, 0.471, 8.107], [0.239, 2.117, 10.691], [10.304, 8.426, 6.163], [3.738, 7.142, 12.39], [1.853, 0.997, 6.068], [0.703, 9.242, 11.813], [7.95, 8.372, 13.245], [3.086, 2.827, 12.126], [9.544, 2.348, 13.104], [0.292, 1.737, 12.266], [9.912, 2.078, 6.181], [6.963, 6.157, 6.125], [6.824, 4.059, 10.944], [0.844, 4.523, 9.381], [3.625, 4.202, 6.226], [1.872, 6.428, 7.626], [2.145, 9.11, 12.477], [7.726, 8.57, 9.437], [3.887, 9.125, 10.579], [5.815, 4.63, 9.825], [0.12, 0.133, 12.417], [3.558, 1.579, 7.995], [3.666, 2.724, 5.537], [4.28, 2.162, 12.928], [5.004, 9.746, 9.601], [3.061, 9.793, 18.412], [4.324, 0.111, 5.921], [2.386, 6.914, 6.142], [5.187, 4.408, 6.594], [7.48, 7.823, 8.028], [8.738, 7.474, 12.101], [4.714, 9.126, 6.466], [2.556, 3.998, 7.45], [10.279, 7.966, 12.242], [8.029, 4.469, 11.941], [6.264, 4.442, 14.273], [1.677, 2.356, 12.835], [6.7, 4.818, 6.971], [1.29, 4.928, 7.861], [8.356, 5.963, 12.496], [8.77, 9.791, 9.25], [6.458, 5.687, 24.476], [1.208, 8.441, 22.715], [5.94, 6.821, 16.691], [1.199, 5.714, 22.524], [7.961, 4.477, 18.217], [9.116, 7.007, 15.392], [5.313, 0.4, 19.329], [4.712, 8.443, 22.703], [4.71, 0.468, 22.518], [6.458, 0.437, 24.471], [4.409, 7.216, 15.694], [2.955, 5.689, 24.47], [9.96, 9.561, 23.013], [8.206, 1.724, 24.108], [2.888, 4.216, 20.846], [8.207, 6.973, 24.105], [1.197, 10.31, 20.148], [2.949, 9.531, 20.925], [2.201, 1.861, 16.828], [4.708, 1.726, 24.102], [4.706, 3.192, 22.713], [5.723, 2.137, 20.596], [7.544, 1.977, 20.089], [9.958, 8.126, 24.54], [6.33, 4.159, 20.824], [9.104, 1.183, 18.978], [6.456, 8.129, 24.527], [3.9, 5.209, 19.312], [4.707, 6.978, 24.097], [6.38, 9.116, 20.898], [6.455, 2.878, 24.537], [2.399, 1.564, 19.785], [1.204, 3.189, 22.712], [9.955, 5.684, 24.476], [8.214, 8.438, 22.715], [8.23, 8.571, 20.455], [9.953, 4.308, 23.005], [9.954, 2.876, 24.533], [1.306, 8.235, 16.741], [9.966, 4.287, 20.769], [8.127, 4.863, 20.14], [2.954, 4.309, 23.005], [9.913, 9.531, 20.915], [2.961, 8.128, 24.526], [4.56, 8.828, 20.01], [9.961, 0.436, 24.484], [3.35, 8.536, 16.74], [8.068, 6.782, 19.776], [2.955, 2.878, 24.532], [2.961, 9.561, 23.001], [8.213, 0.462, 22.527], [4.709, 5.713, 22.52], [10.42, 6.062, 18.119], [1.206, 1.725, 24.104], [2.962, 0.437, 24.469], [4.791, 2.905, 18.962], [3.062, 10.033, 15.587], [5.547, 3.279, 15.122], [3.666, 1.224, 18.219], [6.458, 4.31, 23.007], [8.204, 3.185, 22.713], [1.204, 6.975, 24.104], [10.462, 1.567, 20.47], [10.032, 1.486, 15.541], [8.205, 5.712, 22.523], [1.155, 3.207, 20.3], [10.365, 2.866, 18.226], [2.767, 6.597, 18.148], [1.203, 0.466, 22.523], [8.293, 3.331, 15.732], [6.464, 9.561, 23.002], [6.575, 10.249, 17.561], [2.154, 4.043, 18.474], [6.412, 3.241, 17.122], [5.29, 5.31, 17.822], [1.223, 3.258, 17.247], [4.991, 0.828, 14.333], [7.398, 0.968, 14.586], [6.851, 5.485, 15.469], [7.71, 1.394, 17.483], [0.232, 0.088, 18.31], [4.692, 9.589, 13.123], [9.233, 5.119, 16.494], [0.9, 10.45, 16.183], [5.154, 0.981, 16.743], [1.133, 7.213, 18.186], [5.262, 8.501, 17.943], [8.453, 8.454, 14.936], [4.442, 6.89, 20.101], [8.088, 9.805, 18.879], [7.11, 8.716, 16.171], [0.97, 8.192, 19.495], [0.774, 4.259, 16.011], [8.707, 2.038, 14.66], [5.381, 5.332, 13.267], [9.68, 9.508, 15.111]]}, "structure_after_r2SCAN": {"cell_angstrom": [10.5, 10.5, 30.0], "elements": "O O Si O O O O Si O O O Si O O O Si O Si Si O O O O O O O Si O Si Si O O O Si O O Si O Si O Si O O O O Si O O Si O Si O O O O Si O O Si O O Si Si O O Si Si O Si Si O O O O Hf O O O O O O O O O Hf Hf O Hf Hf O O Hf O Hf O O O Hf O Hf Hf O O O O O O Hf Hf O O O Hf Hf O O Hf O Hf O O Hf O O O Hf O O O O Hf Hf O Hf O O O Hf O O O O Hf Hf O Dy O V Dy O O O O O Dy Dy O V O V O O O O O V O O", "tags": "100010011000011001001011001001101010111110011001111100111000010011110011221211122212221211122112112121212221221112121211222212211112221121112121111111111111111111111111", "positions_angstrom": [[6.421, 9.154, 10.109], [10.329, 9.98, 5.685], [3.38, 1.358, 6.388], [6.757, 5.049, 8.582], [0.753, 9.298, 10.159], [6.169, 8.656, 5.885], [4.841, 9.188, 8.067], [3.736, 8.69, 12.146], [3.234, 4.41, 12.094], [3.032, 5.545, 5.46], [8.821, 7.913, 5.761], [7.364, 7.682, 6.428], [7.902, 3.769, 6.613], [8.322, 7.511, 10.507], [3.046, 2.229, 10.58], [0.332, 0.782, 6.504], [10.494, 8.426, 7.793], [4.13, 2.088, 9.4], [10.331, 9.633, 8.883], [9.469, 2.91, 8.609], [9.395, 4.115, 11.055], [4.723, 3.605, 9.209], [5.06, 5.748, 10.644], [5.132, 0.85, 9.761], [10.488, 4.592, 6.905], [1.016, 7.548, 5.494], [10.274, 3.407, 9.91], [3.54, 8.05, 6.122], [9.413, 3.357, 7.049], [4.337, 5.609, 12.11], [7.522, 3.703, 13.281], [0.295, 0.471, 8.107], [0.296, 2.064, 10.638], [10.304, 8.426, 6.163], [3.768, 7.075, 12.39], [1.853, 0.997, 6.068], [0.736, 9.164, 11.772], [8.004, 8.298, 13.199], [3.121, 2.768, 12.124], [9.571, 2.255, 13.018], [0.344, 1.66, 12.204], [9.912, 2.078, 6.181], [6.963, 6.157, 6.125], [6.861, 3.968, 10.892], [0.87, 4.504, 9.381], [3.625, 4.202, 6.226], [1.872, 6.428, 7.626], [2.167, 9.02, 12.46], [7.728, 8.558, 9.436], [3.894, 9.074, 10.556], [5.839, 4.597, 9.821], [0.163, 0.06, 12.374], [3.558, 1.579, 7.995], [3.666, 2.724, 5.537], [4.324, 2.1, 12.904], [5.011, 9.728, 9.598], [3.213, 9.614, 18.312], [4.324, 0.111, 5.921], [2.386, 6.914, 6.142], [5.187, 4.408, 6.594], [7.48, 7.823, 8.028], [8.766, 7.397, 12.046], [4.714, 9.126, 6.466], [2.556, 3.998, 7.45], [10.311, 7.88, 12.175], [8.055, 4.394, 11.893], [6.328, 4.323, 14.225], [1.708, 2.284, 12.812], [6.7, 4.818, 6.971], [1.29, 4.928, 7.861], [8.366, 5.892, 12.441], [8.78, 9.779, 9.284], [6.688, 5.499, 24.326], [1.438, 8.253, 22.565], [6.097, 6.663, 16.634], [1.43, 5.525, 22.374], [8.145, 4.282, 18.102], [9.235, 6.829, 15.245], [5.485, 0.205, 19.195], [4.942, 8.255, 22.554], [4.941, 0.28, 22.369], [6.688, 0.249, 24.321], [4.579, 7.04, 15.622], [3.186, 5.5, 24.32], [10.191, 9.373, 22.863], [8.436, 1.536, 23.958], [3.123, 4.004, 20.712], [8.437, 6.785, 23.956], [1.406, 10.125, 19.996], [3.146, 9.339, 20.789], [2.358, 1.714, 16.703], [4.938, 1.538, 23.952], [4.937, 3.003, 22.563], [5.87, 1.968, 20.466], [7.69, 1.73, 19.989], [10.188, 7.938, 24.39], [6.557, 3.961, 20.681], [9.284, 0.985, 18.888], [6.686, 7.94, 24.378], [4.054, 5.054, 19.181], [4.938, 6.79, 23.947], [6.611, 8.925, 20.759], [6.686, 2.69, 24.387], [2.592, 1.382, 19.646], [1.434, 3.001, 22.563], [10.185, 5.496, 24.326], [8.444, 8.25, 22.565], [8.451, 8.383, 20.314], [10.183, 4.12, 22.856], [10.185, 2.688, 24.383], [1.459, 8.074, 16.606], [10.183, 4.107, 20.613], [8.341, 4.695, 20.009], [3.184, 4.121, 22.856], [10.123, 9.365, 20.765], [3.191, 7.939, 24.377], [4.773, 8.66, 19.909], [10.191, 0.247, 24.335], [3.507, 8.361, 16.648], [8.261, 6.607, 19.619], [3.185, 2.689, 24.383], [3.191, 9.372, 22.852], [8.444, 0.274, 22.378], [4.939, 5.525, 22.37], [10.554, 5.886, 17.962], [1.436, 1.536, 23.955], [3.192, 0.248, 24.32], [4.955, 2.705, 18.82], [3.255, 9.909, 15.546], [5.639, 3.143, 15.071], [3.832, 1.029, 18.063], [6.688, 4.121, 22.857], [8.434, 2.996, 22.563], [1.435, 6.787, 23.954], [10.662, 1.389, 20.342], [10.186, 1.308, 15.406], [8.435, 5.524, 22.374], [1.367, 3.02, 20.174], [10.523, 2.672, 18.076], [2.918, 6.432, 18.016], [1.433, 0.278, 22.374], [8.405, 3.141, 15.616], [6.694, 9.372, 22.852], [6.754, 10.105, 17.47], [2.3, 3.901, 18.355], [6.554, 3.063, 17.049], [5.468, 5.128, 17.739], [1.372, 3.106, 17.122], [5.122, 0.738, 14.262], [7.505, 0.771, 14.498], [6.99, 5.322, 15.411], [7.892, 1.234, 17.395], [0.419, -0.088, 18.17], [4.736, 9.508, 13.072], [9.36, 4.939, 16.345], [1.068, 10.288, 16.067], [5.349, 0.848, 16.635], [1.276, 7.03, 18.027], [5.412, 8.342, 17.841], [8.577, 8.303, 14.871], [4.619, 6.725, 19.958], [8.283, 9.608, 18.739], [7.268, 8.535, 16.114], [1.11, 7.999, 19.342], [0.893, 4.088, 15.882], [8.823, 1.839, 14.58], [5.409, 5.241, 13.277], [9.818, 9.336, 15.072]]}, "notes_on_the_results": {"known_limit": "Where our DFT code holds a lanthanide's 4f shell in the core, it uses pslibrary's PAW files with an added f projector. That projector was set by agreement with VASP, so a repeat in VASP isn't wholly independent. "}, "run_times": ["melt and quench of 2 cells with the learned potential PET-MAD, 64 runs (168 atoms): 2,543 to 5,725 s each on 4 vCPUs (AMD EPYC, Intel Xeon).", "r²SCAN relaxation in our DFT code, 128 runs (168 atoms): 115 to 1,198 s each on 16 vCPUs (AMD EPYC, Intel Xeon).", "HSE06 single point in our DFT code, 4 runs (168 atoms): 693 to 1,513 s each on 16 vCPUs (AMD EPYC, Intel Xeon)."]}